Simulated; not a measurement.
{"formula": "TlGaTe2", "space_group": "I4/mcm", "property": "lattice thermal conductivity", "of": {"temperature_K": 300}, "method": {"name": "the phonons' Boltzmann equation with three-phonon, four-phonon and isotope scattering, and wave-like tunnelling between branches, on forces from r²SCAN+rVV10", "program": "The DFT code, phono3py 4.13 and FourPhonon 1.3, with our own scripts for the force constants", "known_error": "In our test of r²SCAN near 300 K on 7 crystals with such strongly damped phonons, it was typically a factor of 1.4 from the measured value, and mostly too low."}, "notes": ["The conductivity is a mean over directions, for the perfect lattice as it is at 0 K, whether or not that survives to this temperature.", "The force constants were fitted to the forces in 90 randomly displaced supercells, with Born charges found by perturbation theory with r²SCAN.", "The strongest bonds set the cubic forces' share, which says little of a loosely held atom.", "The carriers' medians are weighted by the heat that each mode carries, and that of the free path needn't be the product of the other two. These medians follow whichever modes still carry the heat, so more scattering can raise them.", "The carriers' speed along a direction is only its part that way, and the figures that name no direction are of the mean.", "Branches are counted from the lowest at each wavevector.", "The phonons' mesh has 1,458 wavevectors, and a listed mode's share of the heat is that of all its equivalent wavevectors together. The modes nearest Γ also stand for the longer waves that the mesh misses, so their shares, and those of the lowest frequencies, depend on the mesh. The four-phonon rates are sampled at random, so the lifetime and share of a mode that is scattered mostly that way can be far off.", "Tunnelling between branches is in the conductivity, and is left out of the shares of the heat and of the medians.", "Wavevectors q are in the reciprocal axes of the conventional cell. After ≡ comes the shortest equivalent one.", "The vibrations are calculated without spin–orbit coupling, which can shift them with such heavy atoms.", "The remaining notes are on the crystal's structure and ground state.", "Without spin–orbit coupling, a narrow gap in r²SCAN+rVV10 of a compound of Sb, Te, Hg or Tl can be too wide as well as too narrow.", "With spin–orbit coupling a gap in r²SCAN+rVV10 is usually too narrow, so it needn't be nearer the real one than the gap without."], "caution": "Some of these results are doubtful; see the notes after them.", "values": {"conductivity_W_per_m_K": 0.69, "conductivity_by_axis_W_per_m_K": {"a": 0.35, "b": 0.35, "c": 1.4}, "isotopically_pure_conductivity_W_per_m_K": 0.71, "conductivity_in_100_nm_grains_W_per_m_K": 0.59, "conductivity_by_axis_within_one_100_nm_grain_W_per_m_K": {"a": 0.27, "b": 0.27, "c": 1.2}, "frequency_below_which_heat_is_carried_in_100_nm_grains_cm-1": {"50%": 56, "90%": 196}, "percent_of_heat_by_the_lowest_three_branches_in_100_nm_grains": 30, "lattice_thermal_diffusivity_mm2_per_s": 0.53, "isochoric_heat_capacity_MJ_per_m3_K": 1.32, "heat_carriers": {"median_free_path_nm": 4.2, "median_speed_km_per_s": 1.3, "median_lifetime_ps": 3.5, "percent_of_heat_capacity_that_carries_half_the_heat": 4.0}, "heat_carriers_along_the_best_direction": {"median_speed_km_per_s": 1.3, "median_lifetime_ps": 3.1, "percent_of_heat_capacity_that_carries_half_the_heat": 4.5}, "heat_carriers_along_the_worst_direction": {"median_speed_km_per_s": 0.92, "median_lifetime_ps": 15, "percent_of_heat_capacity_that_carries_half_the_heat": 0.15}, "frequency_below_which_heat_is_carried_cm-1": {"50%": 43, "90%": 189}, "percent_of_heat_by_frequency_cm-1": {"0 to 25": 39, "25 to 50": 16, "50 to 75": 12, "75 to 100": 13, "100 to 125": 4, "125 to 150": 2, "150 to 175": 0, "175 to 200": 6, "200 to 225": 8}, "percent_of_heat_by_branch": {"1": 12, "2": 14, "3": 15, "4": 2, "5": 6, "6": 4, "7 to 24": 47}, "modes_that_carry_the_most_heat": [{"branch": 3, "at": "q = (1/9, 0, 0)", "equivalent_wavevectors": 4, "frequency_cm-1": 11, "speed_km_per_s": 2.4, "lifetime_ps": 64, "percent_of_heat": 4.6}, {"branch": 3, "at": "q = (0, 0, 1/9)", "equivalent_wavevectors": 2, "frequency_cm-1": 17, "speed_km_per_s": 3.0, "lifetime_ps": 44, "percent_of_heat": 3.2}, {"branch": 3, "at": "q = (1/9, 0, 1/9)", "equivalent_wavevectors": 8, "frequency_cm-1": 19, "speed_km_per_s": 2.6, "lifetime_ps": 18, "percent_of_heat": 3.1}, {"branch": 2, "at": "q = (1/9, 0, 1/9)", "equivalent_wavevectors": 8, "frequency_cm-1": 11, "speed_km_per_s": 1.5, "lifetime_ps": 45, "percent_of_heat": 2.5}, {"branch": 1, "at": "q = (1/9, 0, 0)", "equivalent_wavevectors": 4, "frequency_cm-1": 6, "speed_km_per_s": 1.4, "lifetime_ps": 85, "percent_of_heat": 2.0}, {"branch": 2, "at": "q = (1/9, 0, 0)", "equivalent_wavevectors": 4, "frequency_cm-1": 7, "speed_km_per_s": 1.4, "lifetime_ps": 75, "percent_of_heat": 1.8}, {"branch": 3, "at": "q = (1/9, 1/9, 0)", "equivalent_wavevectors": 4, "frequency_cm-1": 15, "speed_km_per_s": 2.4, "lifetime_ps": 26, "percent_of_heat": 1.6}, {"branch": 1, "at": "q = (1/9, 0, 1/9)", "equivalent_wavevectors": 8, "frequency_cm-1": 10, "speed_km_per_s": 1.4, "lifetime_ps": 32, "percent_of_heat": 1.5}], "heat_capacity_weighted_anharmonic_linewidth_percent_of_frequency": 6.9, "that_linewidth_without_four_phonon_scattering_percent": 3.8, "cubic_forces_at_classical_thermal_displacements_percent_of_harmonic": 21, "four_phonon_percent_of_heat_carrying_phonons_scattering": 27, "tunnelling_percent_of_conductivity": 10}, "measured": ["Measured: thermal conductivity 0.5 W/(m K) (TlSe type)."], "structure": {"cell": {"a": 8.465, "c": 6.837}, "sites": [["Tl", "4a", 0, 0, 0.25], ["Ga", "4b", 0, 0.5, 0.25], ["Te", "8h", 0.1691, 0.6691, 0]], "relaxed_in": "r²SCAN+rVV10", "starting_structure": "a measured one from the Crystallography Open Database"}, "ground_state": {"method": "r²SCAN+rVV10", "program": "dft", "energy_above_hull_meV_per_atom": 0, "magnetic_order": "none"}, "notes_on_the_results": {"notes": ["The conductivity would be 40% higher without four-phonon scattering, and unchanged in the relaxation-time approximation.", "Our own correction for the longest sound waves, which phono3py's mesh samples poorly, gives 9% of the conductivity.", "The grains' walls are taken to scatter every phonon. The conductivity in grains includes 0.07 W/(m K) of tunnelling, which was calculated again with the walls' scattering added to the modes' widths. The values by axis within one grain include tunnelling.", "Tunnelling isn't calculated again for the mean values without four-phonon scattering and with one isotope of each element, but is held at 0.07 W/(m K).", "By the fitted force constants, the lowest optical mode at Γ is 22 cm⁻¹, moving the atoms mostly along c, with 61% of its kinetic energy on Tl and 30% on Te; and the lowest mode of the waves that double the cell, at the zone-boundary point q = (0, 0, 1) ≡ (1, 0, 0), is 17 cm⁻¹, moving the atoms mostly along c, with 100% of its kinetic energy on Tl. Under 40 cm⁻¹ the fit can be off by tens of cm⁻¹, and can hide a weak instability. A mode can be low because its atoms are heavy, so these shares needn't show which atom is held most loosely.", "At 300 K its phonons are strongly damped. Heat then also shifts their frequencies, which is left out, and can change the value by a third or more.", "A separate calculation of its harmonic spectrum, by frozen waves, found no imaginary mode at its own wavevectors."]}, "run_times": {"this_property": ["Drawing of randomly displaced supercells: 1 s on 4 vCPUs (AMD EPYC).", "r²SCAN+rVV10 single point, 86 runs: from 9 s (32 atoms, 6 k-points) to 25 s (24 atoms, 36 k-points) on 16 vCPUs (AMD EPYC), summing to 20 min.", "r²SCAN+rVV10 single point, 8 runs (24 atoms): from 20 s (2×2×2 k-mesh) to 26 s (9 k-points) on 4 vCPUs (AMD EPYC), summing to 2.9 min.", "r²SCAN DFPT permittivity and Born charges with their ground state (8 atoms, 192 k-points, further k-points of its own for the field's response): 49 s on 16 vCPUs (Intel Xeon).", "phono3py and FourPhonon, phonon Boltzmann transport with three-phonon scattering and randomly sampled four-phonon processes, after a fit of force constants to given forces (8 atoms, 1,458 three-phonon q-points): 3.0 min on 16 vCPUs (AMD EPYC).", "Together these used 6.6 vCPU-hours."]}}